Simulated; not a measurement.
{"defect": "a vacancy of O", "place": "6.2 Å from the electrode's outer plane at interface 1, in the monoclinic HfO₂", "stack": "monoclinic HfO₂(010) between Mo(110) electrodes", "series": ["A vacancy of O (3-fold in the interior), in a stack of monoclinic HfO₂(010) between Mo(110) electrodes, by its depth"], "model": "The clean cell has 243 atoms and an area of 107 Å², with sides of 10.6 and 10.2 Å. It repeats the electrode and the oxide with no vacuum, so it's a shorted capacitor with two interfaces, whose outer planes of metal are 21.0 Å apart. The electrode is 5 atomic planes of bcc Mo(110). It's strained by +2.5% and −1.0% in the plane, to fit the oxide, which has r²SCAN's lattice. The oxide has its exact formula, with no further oxygen for the electrode. From interface 1 to 2, its planes of 8 cations have 8, 16, 16, 16, 16, 16, 16 and 8 O atoms before, between and after them. The learned potential PET-MAD annealed its faces from 2200 K, with springs that kept the electrode whole and the layers from mixing. r²SCAN took the lowest of 3 such stacks, tried 14 local disturbances on it (none of the last round lowered it by over 0.06 eV), and relaxed its atoms and period. It is one model, and a real interface has many structures.", "method": "Plane-wave PAW DFT, with waves that fade out about a cutoff of 510 eV and end at 561, a shifted 2×2×1 k-mesh and 0.2 eV of Gaussian smearing, extrapolated to none. The meta-GGA r²SCAN and the screened hybrid HSE06 each relaxed all the atoms, and the meta-GGA LAK is a single point on r²SCAN's structures. Each functional's last run had a search for lower electronic states, and a free spin unless a note says otherwise. A hybrid gives the oxide the widest gap of these, and is the least suited to the metal. The learned potential PET-MAD relaxed 9 starts at this site. r²SCAN relaxed 1 of the resulting forms and the unrelaxed site, and then the lowest with its ions moved as for a higher and a lower charge. HSE06 began from r²SCAN's lowest, from any near rival of another charge, from the unrelaxed site, and with those moves if a level lay near the Fermi level. Before r²SCAN's lowest form was chosen, another learned potential relaxed 64 distortions of the best so far, which gave no new form to try. The lattice is the clean stack's. Every formation energy includes r²SCAN's step to a 4×4×1 mesh, which is −0.02 eV. The oxide's band edges are its bulk's in the same functional, lined up by the potential at its inner atoms. The cell is neutral, so any charge on the defect comes from the electrodes, whose Fermi level sets it. Every value is for this cell's 9.4 × 10¹³ defects per cm², with no correction to a lone defect. Inside the oxide that density favours smaller charges, lowers a positive defect's levels and raises a negative one's. No value has vibrations or temperature.", "known_errors": "Against 10 measured barriers for electrons, in stacks with stoichiometric interfaces, HSE06 was 1.34 eV off on average (42% of their size), mostly too low. That failed our check, as it did no better between like cases than predicting no change. Against 8 measured barriers for electrons, in stacks with oxidised interfaces, HSE06 was 0.80 eV off on average (25% of their size), mostly too low. That failed our check, as it did no better between like cases than predicting no change. A defect's shift of the barrier had the measured sign in 9 of 9 cases in HSE06, as a median over sites, though 7 of those medians were under 0.1 eV. No formation energy or size of a shift was checked. Where this model's barriers differ from a real gate's, a defect inside the oxide can take another charge there, and its energy differs by about its charge times that. In r²SCAN, doubling the cell's area (at one k-point) lowered the formation energies of charged defects inside the oxide by 0.07 to 0.21 eV in HfO₂ (four cases, averaging 3.5% of their mean size) and by 0.4 to 0.5 eV in SiO₂ (three, 23%). It moved two in amorphous Al₂O₃ by −0.1 and +0.7 eV, the second of which had rebuilt the small cell's glass, and two at an interface by up to 0.06 eV. A harder search, from other random starts, agreed within 0.02 eV in 22 of 23 sampled cases, and lowered one O vacancy in a glass by 1.4 eV (23%). Both used only PET-MAD. Further starts from another learned potential lowered 5 of 50 cases by over 0.1 eV, by a median of 0.4 eV (19%) and up to 4.8, and the method says whether this case had those. No search annealed, so a lower form can still be missed, above all in a glass.", "notes": ["It's only metastable here: a relaxation in which the vacancy hopped or its surroundings rebonded gave a lower formation energy, of about 5.74 eV in HSE06 and about 6.03 eV in r²SCAN.", "In HSE06 charge 0 is only 0.03 eV higher.", "In LAK charge 0 is only 0.01 eV higher.", "In r²SCAN charge 0 is only 0.05 eV higher."], "conventions": "A formation energy exchanges atoms with O₂ molecules. Edges and peaks count from the Fermi level, and the near atoms' places from the defect, with z rising through the oxide from interface 1 to 2. The barrier runs from the Fermi level to the oxide's conduction edge, and HSE06's is for its own relaxed stack. The bands' shift fades towards a far electrode because the two are shorted. A peak is one in the density of Kohn–Sham states on the oxide's atoms near the defect, between −5 and +2.8 eV, and isn't a charge transition level. An orbital of both spins that lay wholly on those atoms would count as two states. The defect's charge state counts from the clean site, and is inferred from the count of electrons, the spin and the electrode's gain of Bader electrons, where those agree. Other charge states are given if they were found within 0.7 eV in r²SCAN, or 0.35 in HSE06. The electrode's gain is a tenth to four fifths of the charge, since the oxide's polarisation offsets part of it, and its outer layer can take part. The energy of moving this site's O atom elsewhere is the vacancy's formation energy plus that of the O in its new place, in a separate cell with r²SCAN's structure, so the two don't interact. A negative scavenging energy means that the electrode's interior would take it. An O that is added at the interface often takes another's site and pushes that one along it or into the oxide, so its energy depends on this model's structure.", "the_site_in_the_clean_stack_in_r²SCAN": [{"atom": "O119", "bonds_angstrom": ["Hf 2.03", "Hf 2.04", "Hf 2.20"], "bader_charge": -1.34}], "formation_energy_eV": {"HSE06": 6.44, "LAK": 6.65, "r²SCAN": 6.7}, "inferred_charge_state": {"HSE06": "+1", "LAK": "+1", "r²SCAN": "+1"}, "other_charge_states_found_eV_higher": {"HSE06": {"0": 0.03}, "LAK": {"0": 0.01}, "r²SCAN": {"0": 0.05}}, "scavenging_energies_eV": {"between the electrode's inner atoms": {"HSE06": 5.96, "LAK": 6.04, "r²SCAN": 5.92}}, "moving_its_O_to_the_nearer_interface_eV": {"HSE06": 2.03, "LAK": 2.01, "r²SCAN": 2.01}, "electron_barrier_of_the_clean_interface_eV": {"HSE06": 1.46, "LAK": 1.26, "r²SCAN": 1.12}, "agreement_of_the_functionals": {"formation_energy": "the same sign in all, with a spread of 0.26 eV, or 4% of its mean size"}, "relaxed_structure": {"HSE06": {"bonds_angstrom": {"Hf135": {"O143": 2.04, "O146": 2.12, "O131": 2.13, "O151": 2.13, "O121": 2.15, "O124": 2.17}, "Hf111": {"O95": 2.05, "O106": 2.05, "O96": 2.1, "O123": 2.11, "O101": 2.22, "O126": 2.27}, "Hf114": {"O106": 2.0, "O102": 2.04, "O130": 2.04, "O124": 2.13, "O98": 2.15, "O120": 2.24}}, "distances_across_the_vacancy_angstrom": {"Hf111–Hf114": {"now": 3.51, "clean": 3.34}, "Hf135–Hf114": {"now": 3.58, "clean": 3.44}, "Hf135–Hf111": {"now": 4.07, "clean": 3.88}}, "largest_move_of_a_host_atom_angstrom": {"within 5 Å": 0.16, "beyond": 0.08}, "near_atoms_angstrom": {"Hf135": [-0.88, 1.07, 1.58], "Hf111": [-0.03, -1.84, -1.14], "Hf114": [1.92, 1.05, -0.66], "O106": [1.65, -0.73, -1.53], "O124": [0.59, 2.25, 0.49], "O131": [-2.52, -0.03, 0.8], "O143": [-0.79, -0.72, 2.53], "O95": [-1.11, -0.73, -2.47], "O130": [2.66, 0.0, 0.92], "O98": [0.57, 1.87, -2.13], "O123": [-1.26, -2.63, 0.39], "O126": [1.37, -2.67, 0.45], "O121": [-2.03, 2.42, 0.37], "Hf109": [-0.73, 3.26, -1.14], "O103": [-2.11, 1.9, -2.17], "O146": [0.44, 1.91, 3.02], "Hf115": [-3.45, 1.02, -0.68], "O96": [1.17, -3.05, -2.37], "O120": [3.27, 2.44, 0.46], "O101": [-1.48, -3.2, -2.12], "O151": [-2.2, 1.88, 3.04], "O102": [3.19, 1.88, -2.02]}}, "r²SCAN": {"bonds_angstrom": {"Hf135": {"O143": 2.04, "O146": 2.12, "O151": 2.13, "O131": 2.14, "O121": 2.15, "O124": 2.17}, "Hf111": {"O95": 2.04, "O106": 2.06, "O123": 2.1, "O96": 2.11, "O101": 2.22, "O126": 2.26}, "Hf114": {"O106": 2.0, "O130": 2.04, "O102": 2.05, "O98": 2.14, "O124": 2.14, "O120": 2.23}}, "distances_across_the_vacancy_angstrom": {"Hf111–Hf114": {"now": 3.52, "clean": 3.35}, "Hf135–Hf114": {"now": 3.58, "clean": 3.45}, "Hf135–Hf111": {"now": 4.06, "clean": 3.88}}, "largest_move_of_a_host_atom_angstrom": {"within 5 Å": 0.16, "beyond": 0.08}}}, "other_minima_without_the_electronic_search": {"r²SCAN": [{"eV_higher": 0.05}]}, "electrons": {"HSE06": {"oxide_edges_nearest_the_defect_in_the_clean_stack_eV": {"valence": -4.21, "conduction": 1.47}, "those_edges_as_the_layer_of_defects_shifts_them_eV": {"valence": -4.39, "conduction": 1.29}, "peaks_that_it_adds_in_that_gap": [{"eV": -1.18, "state": "filled", "states_on_the_near_atoms": 0.9, "mostly_on": ["Hf135", "Hf111", "Hf114"]}, {"eV": 0.86, "state": "empty", "states_on_the_near_atoms": 0.9, "mostly_on": ["Hf111", "Hf135", "Hf114"]}], "bader_electrons_gained_by_the_electrode": 0.24, "bader_charges": {"Hf135": 2.47, "Hf111": 2.53, "Hf114": 2.65}, "their_changes_from_the_clean_stack": {"Hf135": -0.3, "Hf111": -0.24, "Hf114": -0.11}, "spin_on_the_near_atoms_muB": 0.88, "shift_of_the_oxide's_bands_eV_by_distance_from_that_interface": {"4 Å": -0.13, "8 Å": -0.2, "11 Å": -0.16, "14 Å": -0.1, "17 Å": -0.05}}, "LAK": {"oxide_edges_nearest_the_defect_in_the_clean_stack_eV": {"valence": -3.54, "conduction": 1.27}, "those_edges_as_the_layer_of_defects_shifts_them_eV": {"valence": -3.72, "conduction": 1.08}, "peaks_that_it_adds_in_that_gap": [{"eV": -1.07, "state": "filled", "states_on_the_near_atoms": 0.9, "mostly_on": ["Hf135", "Hf111", "Hf114"]}, {"eV": 0.56, "state": "empty", "states_on_the_near_atoms": 0.8, "mostly_on": ["Hf111", "Hf135", "Hf114"]}], "bader_electrons_gained_by_the_electrode": 0.25, "bader_charges": {"Hf135": 2.46, "Hf111": 2.52, "Hf114": 2.66}, "their_changes_from_the_clean_stack": {"Hf135": -0.32, "Hf111": -0.25, "Hf114": -0.11}, "spin_on_the_near_atoms_muB": 0.87, "shift_of_the_oxide's_bands_eV_by_distance_from_that_interface": {"4 Å": -0.14, "8 Å": -0.21, "11 Å": -0.16, "14 Å": -0.11, "17 Å": -0.05}}, "r²SCAN": {"oxide_edges_nearest_the_defect_in_the_clean_stack_eV": {"valence": -3.46, "conduction": 1.12}, "those_edges_as_the_layer_of_defects_shifts_them_eV": {"valence": -3.64, "conduction": 0.95}, "peaks_that_it_adds_in_that_gap": [{"eV": -0.92, "state": "filled", "states_on_the_near_atoms": 0.8, "mostly_on": ["Hf135", "Hf111", "Hf114"]}, {"eV": 0.55, "state": "empty", "states_on_the_near_atoms": 0.8, "mostly_on": ["Hf111", "Hf135", "Hf114"]}], "bader_electrons_gained_by_the_electrode": 0.22, "bader_charges": {"Hf135": 2.43, "Hf111": 2.48, "Hf114": 2.6}, "their_changes_from_the_clean_stack": {"Hf135": -0.3, "Hf111": -0.25, "Hf114": -0.11}, "spin_on_the_near_atoms_muB": 0.86, "shift_of_the_oxide's_bands_eV_by_distance_from_that_interface": {"4 Å": -0.13, "8 Å": -0.2, "11 Å": -0.16, "14 Å": -0.1, "17 Å": -0.05}}}, "run_times": ["search of the defect's forms with the learned potential PET-MAD, 3 runs (242 to 244 atoms): 179 to 346 s each on 16 vCPUs (AMD EPYC, Intel Xeon).", "relaxation with r²SCAN, 16 runs (243 to 244 atoms): 127 to 1,150 s each on 16 vCPUs (AMD EPYC, Intel Xeon).", "single point with r²SCAN, 8 runs (242 to 244 atoms): 264 to 2,143 s each on 32 vCPUs (AMD EPYC).", "relaxation with r²SCAN, 4 runs (242 atoms): 349 to 854 s each on 32 vCPUs (AMD EPYC).", "relaxations with a learned potential, and not DFT, 3 runs (242 to 244 atoms): 8 to 18 s each on one shared H100.", "single point with r²SCAN (242 atoms): 86 s on one H200.", "single point with HSE06, 3 runs (243 to 244 atoms): 216 to 272 s each on one H200.", "relaxation with HSE06, 5 runs (242 to 243 atoms): 44 to 210 s each on one H100.", "relaxation with HSE06 (242 atoms): 101 s on one H200.", "single point with HSE06, 3 runs (242 to 244 atoms): 224 to 275 s each on one H100.", "single point with LAK, 5 runs (242 to 244 atoms): 887 to 1,802 s each on 32 vCPUs (AMD EPYC).", "survey of an interstitial's places with the learned potential PET-MAD, 2 runs (244 atoms): 65 to 166 s each on 16 vCPUs (AMD EPYC, Intel Xeon).", "single point with PBEsol, 3 runs (243 to 244 atoms): 430 to 712 s each on 32 vCPUs (AMD EPYC)."]}